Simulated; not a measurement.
{"formula": "Sr6ScAl(BO3)6", "space_group": "R-3", "property": "point defect", "of": {"defect": "Si on B's site"}, "method": {"name": "HSE06 supercell at one k-point, with the atoms held where r²SCAN left them after a search in PBEsol, and corrected for its size", "program": "VASP 6.6.1, with our DFT code for the band gap and the permittivities, and pydefect 0.10.1 for the correction"}, "notes": ["Charges from +1 to −1 were calculated, in a supercell of 128 atoms whose images lie 12.0 Å apart. There, at one mean-value k-point, away from Γ, VASP relaxed eleven defect structures with PBEsol, and then, with r²SCAN, the best at each charge that the defect held. A relaxation stops, often at its first step in the second functional, once it is predicted to gain under 4 meV more in the first or 8 meV in the second, and that gain is counted. One that runs out of steps may have up to 50 meV left. The size correction (after Kumagai and Oba) uses a static permittivity of 9.9 to 10.5 by axis.", "Only the nearest neighbours are listed, so longer bonds may be left out.", "The remaining notes are on the crystal's structure and ground state.", "The gap in r²SCAN is typically 20 to 30% too narrow, by our tests."], "caution": "Some of these results are doubtful; see the notes after them.", "structure": {"cell": {"a": 12.04, "c": 9.002}, "sites": [["Sr", "18f", 0.0401, 0.4727, 0.305], ["Sc", "3a", 0, 0, 0], ["Al", "3b", 0, 0, 0.5], ["B", "18f", 0.056, 0.1864, 0.2388], ["O", "18f", 0.0108, 0.2643, 0.1914], ["O", "18f", 0.0279, 0.8754, 0.1428], ["O", "18f", 0.0439, 0.1501, 0.3862]], "relaxed_in": "r²SCAN", "starting_structure": "a calculated one from the Materials Cloud three-dimensional crystals database, as copied in the data set Massive Atomic Diversity"}, "values": {"host_band_gap_eV": 6.89, "stable_charges": null, "transition_levels": [{"charges": "+1/-1", "above_valence_band_eV": null, "below_conduction_band_eV": null}]}, "ground_state": {"method": "r²SCAN", "program": "our DFT code", "energy_above_hull_meV_per_atom": 0, "magnetic_order": "none"}, "notes_on_the_results": {"notes": ["VASP then ran HSE06 on three of the defect's structures and on the perfect cell, with the atoms held. Those are the states that were stable in r²SCAN or might become so, and the hybrid hasn't tested any other charge. The valence-band top is the perfect cell's highest level, moved by r²SCAN's step from its k-point to the true top, and the gap of 6.9 eV is HSE06's by our DFT code.", "The study in r²SCAN has these doubts. At a charge of −1, but for the move of the conduction-band bottom to HSE06's, electrons are bound hardly more deeply than in the perfect crystal, if at all, and may lie on the host. So that charge isn't counted. Whether a charge more negative than +1 is stable isn't known, since that turns on an energy that this method can't give. The hybrid ran only on its structures, so a level beside a charge of −1 isn't settled here either.", "As the Fermi level rises through the gap, the defect's charge seems to go from +1 to −1. (+1/−1) isn't settled, and came out 4.96 eV above the valence-band top and 1.93 eV below the conduction-band bottom. It takes more than one electron at once (negative U), and there the charge 0 lies 0.53 eV higher.", "Counting from the valence-band top, the study from r²SCAN's energies, in the same gap, has (+1/−1) at 4.95 eV. Not all of that study's levels are settled.", "At a charge of +1, it has 4 O at 1.59 to 1.73 Å, where B had 3 O at 1.38 Å, and lies 0.5 Å off the site. At a charge of −1, it has 3 O at 1.63 to 1.71 Å, where B had 3 O at 1.38 Å, and lies 0.5 Å off the site.", "HSE06 often makes so wide a gap too narrow, by a few tenths of an eV or, in the widest, by over 2 eV, so levels may lie further from one edge or both than is given, and one just inside the true gap may be missed."], "on_the_method": {"known_error": "Twenty donors' levels were 0.13 eV from measured ones on average, but the eight deeper than 0.1 eV were 0.3 off and the worst 1.2."}}, "run_times": {"this_property": ["Our DFT code, r²SCAN single point (32 atoms, 3×3×3 k-mesh): 7 s on 4 vCPUs (Intel Xeon 6975P-C).", "Our DFT code, HSE06 single point with band energies (32 atoms, 3×3×3 k-mesh, bands at 4 k-points): 2.0 min on 16 vCPUs (AMD EPYC).", "Our DFT code, r²SCAN single point with band energies (32 atoms, 4×4×4 k-mesh, bands at 4 k-points): 4 s on 16 vCPUs (AMD EPYC).", "Our DFT code, r²SCAN DFPT Γ-point phonons, permittivity and Born charges with their ground state (32 atoms, 3×3×3 k-mesh, further k-points of its own for the field's response): 55 s on 16 vCPUs (AMD EPYC).", "pydefect, finite-size charge corrections, 12 runs: 2 to 3 s each on 4 vCPUs, summing to 32 s.", "Its runs, timed or not, include those on the perfect crystal, and the semilocal search for the defect's structures."]}}